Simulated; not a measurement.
{"material": "amorphous Ni₆₃B₃₇", "nominal_atomic_percent": {"B": 37.0, "Ni": 63.0}, "how_its_cells_were_made": "The learned potential PET-MAD-S 1.6 cooled 6 melts of about 100 atoms (starting temperature 2200 to 2500 K) at 61 to 68 K/ps, with its pressure corrected to DFT's, to 45% of their starting temperature, and then to 300 K in a few ps. VASP, in r²SCAN at one k-point, without spin, then relaxed each glass's atoms and volume at 0 K. So fast a quench leaves more disorder than a real glass has, and the composition may really crystallise or unmix.", "cell": "Number 6 of 6. One cell's values scatter about the glass's.", "atoms_in_the_cell": {"B": 38, "Ni": 64}, "structure": {"method": "A learned potential's quench, relaxed in r²SCAN by VASP.", "cubic_cell_side_angstrom": 9.632, "positions_angstrom": {"B": [[1.85, 6.45, 2.26], [2.93, 4.76, 4.26], [9.06, 4.3, 0.05], [2.54, 3.72, 0.19], [4.73, 5.27, 1.04], [5.96, 7.67, 8.78], [4.0, 5.09, 7.28], [5.71, 8.96, 3.62], [9.16, 8.88, 2.31], [5.08, 7.43, 2.8], [8.25, 3.29, 7.02], [3.57, 1.85, 4.74], [7.52, 4.79, 6.07], [0.46, 5.64, 8.97], [3.81, 8.77, 2.94], [9.21, 0.69, 5.13], [3.65, 9.3, 7.08], [1.7, 1.44, 1.98], [5.34, 2.67, 7.38], [7.41, 9.37, 7.1], [9.34, 6.59, 4.35], [0.18, 6.03, 6.04], [2.78, 7.24, 8.92], [7.75, 2.21, 1.64], [7.53, 5.73, 2.15], [2.01, 8.66, 6.47], [6.78, 5.99, 8.83], [4.97, 3.59, 1.89], [1.04, 3.21, 2.59], [1.31, 9.34, 4.87], [0.58, 1.47, 8.76], [1.63, 3.06, 6.57], [9.48, 3.38, 3.85], [9.54, 8.27, 8.95], [7.58, 0.77, 0.67], [6.32, 1.7, 4.45], [4.49, 0.72, 0.39], [6.35, 5.56, 5.0]], "Ni": [[2.08, 5.04, 6.13], [6.13, 6.8, 1.03], [1.11, 4.99, 1.08], [3.44, 2.31, 1.28], [3.41, 7.16, 6.95], [7.83, 7.7, 8.04], [3.18, 4.67, 2.13], [8.73, 3.9, 1.98], [6.04, 6.1, 6.96], [8.16, 2.29, 4.9], [2.33, 1.05, 6.15], [7.08, 9.56, 5.14], [4.16, 8.59, 8.96], [7.93, 6.94, 5.63], [3.54, 8.81, 5.05], [5.46, 9.05, 1.56], [6.34, 0.06, 8.96], [7.2, 7.56, 3.14], [4.38, 3.71, 8.97], [1.9, 3.02, 4.51], [0.93, 7.03, 7.63], [2.28, 2.31, 8.34], [4.31, 1.23, 8.17], [4.4, 5.33, 5.39], [6.64, 3.03, 3.01], [8.21, 2.54, 9.34], [0.54, 0.19, 0.89], [5.52, 7.38, 4.84], [8.41, 6.1, 0.33], [4.63, 6.15, 8.89], [0.92, 2.66, 0.7], [1.75, 9.33, 8.37], [4.34, 3.41, 3.85], [3.66, 3.19, 6.4], [7.06, 1.68, 7.1], [0.04, 1.78, 6.81], [6.09, 3.47, 5.59], [9.55, 8.96, 6.53], [9.54, 4.07, 5.74], [8.57, 5.47, 7.6], [0.45, 3.74, 8.13], [9.35, 6.78, 2.41], [5.57, 8.54, 6.92], [4.85, 1.1, 3.25], [8.04, 5.02, 4.0], [1.05, 5.13, 3.66], [3.55, 7.05, 1.29], [6.66, 4.01, 7.97], [1.21, 7.36, 0.45], [0.09, 1.35, 3.21], [8.02, 8.47, 0.84], [1.44, 7.27, 5.14], [8.67, 0.32, 8.57], [1.55, 8.34, 2.81], [5.87, 2.05, 0.79], [4.98, 1.13, 5.85], [2.95, 9.57, 1.28], [2.41, 5.27, 8.6], [3.33, 6.71, 3.66], [5.64, 5.44, 3.05], [7.4, 0.54, 2.73], [9.18, 8.6, 4.16], [2.48, 0.76, 3.6], [6.57, 4.41, 0.8]]}}, "density": {"method": "The volume that VASP's r²SCAN gave after the learned potential's quench.", "known_error": "Against 31 measured amorphous metals it was 3% high on average, and its root-mean-square error in a change was 9%.", "g_per_cm3": 7.74}, "resistivity": {"method": "Calculated by the Kubo–Greenwood formula, in r²SCAN without spin, by our plane-wave PAW DFT code, at 500 eV on a shifted 3×3×3 mesh. The formula's delta function is broadened to a half-width of 0.1 eV at 1/e of its height. The conductivity is averaged over the axes. The structure is VASP's relaxed one, with no thermal motion, so the temperature enters only by the Fermi function. Spin–orbit coupling, localisation beyond the cell, and a real sample's impurities, voids and surfaces are left out.", "known_error": "It narrowly missed our bar on 93 measured amorphous metals with under 40% of Mn, Fe and Co. It was about 10% low on average, and the root-mean-square error of the logarithm was 26% (32% among films), against 53% for one constant. By a split made afterwards, the 71 that are based on transition metals give 21% against 28%, with 83% of clearly different pairs in the right order, where our bar is 85%. All ten that measure over 300 µΩ cm came out at 0.4 to 0.7 of that. Only one of the 93 held nitrogen, and none was a boride or phosphide of an early transition metal.", "cautions": ["Some of these results are doubtful; see the notes after them."], "at_300_k_microohm_cm": 168.0, "at_other_broadenings_microohm_cm": {"0.05 eV": 207.0, "0.2 eV": 154.0, "0.4 eV": 153.0}, "notes_on_the_results": {"cautions": ["Halving or doubling the broadening changes it by over a fifth, so it isn't converged.", "Among the checked alloys that were calculated at 100 to 200 µΩ cm, one constant did as well as this method (22%), so a small difference from another such alloy may not be real."]}}, "density_of_states": {"method": "Our sums over the same levels, in r²SCAN without spin, by our plane-wave PAW DFT code, each broadened by exp(−x²/s²) with s = 0.15 eV, and counting both spins.", "known_error": "It wasn't checked against measurements. A measured Sommerfeld coefficient is larger than the bare one, by the electrons' coupling to vibrations and spins.", "at_the_fermi_level_per_ev_and_atom": 0.4}, "run_times": ["r²SCAN ground state and Kubo–Greenwood sums in our DFT code (102 atoms): 144 s on 16 vCPUs (AMD EPYC)."]}